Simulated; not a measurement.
{"title": "Cl* + H* → HCl(g), at the two atoms of one dimer (Si–Cl and Si–H) on Si₀.₇₅Ge₀.₂₅(001)-2×1", "sort": "recombinative desorption", "process": "epitaxy on Si₀.₇₅Ge₀.₂₅ from the vapour, or its doping, pretreatment or contamination", "equation": "Cl* + H* → HCl(g)", "surface": "Si₀.₇₅Ge₀.₂₅(001)-2×1: rows of dimers, eight to a cell. It is clean but for the reacting site. The site is the two atoms of one dimer (Si and Si), of which the first bears Cl and the second H. In the equation, * marks a group on the surface.", "series": [{"series": "recombinative desorption, as the crystal changes (reaction: Cl* + H* → HCl(g); face: (001)-2×1; cover of the other sites: none; site: the two atoms of one dimer)", "what_changes": "the crystal", "here": "Si₀.₇₅Ge₀.₂₅, at the two atoms of one dimer (Si–Cl and Si–H)"}, {"series": "recombinative desorption, as the strain changes (reaction: Cl* + H* → HCl(g); crystal: Si₀.₇₅Ge₀.₂₅; face: (001)-2×1; cover of the other sites: none; at the two atoms of one dimer (Si–Cl and Si–H))", "what_changes": "the strain", "here": "none"}, {"series": "recombinative desorption, as the reaction changes (crystal: Si₀.₇₅Ge₀.₂₅; face: (001)-2×1; cover of the other sites: none; site: the two atoms of one dimer)", "what_changes": "the reaction", "here": "Cl* + H* → HCl(g), at the two atoms of one dimer (Si–Cl and Si–H)"}, {"series": "recombinative desorption, as the cover of the other sites changes (reaction: Cl* + H* → HCl(g); crystal: Si₀.₇₅Ge₀.₂₅; face: (001)-2×1; at the two atoms of one dimer (Si–Cl and Si–H))", "what_changes": "the cover of the other sites", "here": "none"}, {"series": "recombinative desorption, as the site changes (reaction: Cl* + H* → HCl(g); crystal: Si₀.₇₅Ge₀.₂₅; face: (001)-2×1; cover of the other sites: none)", "what_changes": "the site", "here": "at the two atoms of one dimer (Si–Cl and Si–H)"}], "method": {"slab": "The slab has 7 atomic layers, and was built at the weighted mean of the r²SCAN+rVV10 lattice constants of Si and Ge. Its atoms are in one fixed random arrangement, apart from the site's, and other arrangements would give other values. Its lowest two layers are held, as is the underside's ending of H. The top's reconstruction and cover were chosen, and weren't tested against others. For this record DFT relaxed all but the 64 held atoms of the slab's 146 (Ge₂₇Si₈₅H₃₃Cl), in a periodic cell of 15.53 by 15.53 Å at 90° (2.41 nm²) that is 25 Å high.", "dft": "Plane-wave PAW DFT in our DFT code, with a cutoff of 510 eV (around which the plane waves fade out), the single k-point (0.25, 0.25), Gaussian smearing of 0.02 eV and a dipole correction. Each gas is one molecule in a box, at the same cutoff. Structures were converged on r²SCAN+rVV10's own forces, to 0.03 eV/Å unless a doubt says otherwise, by our optimiser, in which a learned potential only chooses the next point. Each energy is then a single point with a search for lower electronic states, magnetic ones included. The values in HSE06-D3(BJ), rev-vdW-DF2 and RPBE are such single points on r²SCAN+rVV10's structures, and not those methods' own minima or saddles. RPBE has no dispersion term, so can put a state that dispersion binds, as it does a large adsorbed molecule, far too high.", "search": "Paths were searched with the potential PET-MAD (PET-MAD-S 1.6, learned from r²SCAN without spin), with D3(BJ) added. From 3 choices of reacting atoms it relaxed 95 poses with the bonds half made, tried to climb from 3 of them to saddles, and drove the bonds from 10 other starts, and found 11 paths, repeats included. 2 of the lowest paths were then tried in DFT. The record gives one that runs downhill from the gas if there is one, and otherwise the lowest, preferring those without side reactions. Each saddle has a negative curvature in DFT, and was followed down on both sides. A lower path, or another reaction altogether, may exist.", "zero_point_terms": "They are harmonic, from the vibrations of 8 atoms at and around the reacting bonds, with all the others held. Each is for r²SCAN+rVV10's own states, and needn't suit a method whose value is between others. "}, "known_errors": ["This sort of step missed our check against measurements. Against 6 measured barriers to the desorption of H₂ from Si, Ge and diamond, and of HCl and HBr from Ge, with zero-point terms added and the lowest of our mechanisms for each, r²SCAN+rVV10 was off by 0.33 eV on average (15% of their mean size), and too high in 4. On the same structures the error was 0.34 eV (15%) in HSE06-D3(BJ), 0.43 eV (19%) in rev-vdW-DF2, 0.49 eV (21%) in RPBE. Of 8 differences over 0.3 eV between those cases, r²SCAN+rVV10 had the right sign in 8, and was off by 0.63 eV (39%) on average. Most of the references rest on desorption peaks with an assumed prefactor, and are uncertain by about 15%. The largest misses, on diamond, are each for one mechanism. ", "In 94 random steps of this kind, a second search with two to four times the tries found a path more than 0.1 eV lower, or one with no barrier, in 6, where barriers averaged 1.0 eV. Six slower ones hadn't ended, and neither search can find a mechanism that wasn't among its routes.", "On our structures, mostly of non-metals, VASP's single points repeated 133 of r²SCAN+rVV10's barriers to 0.008 eV on average (1% of their mean size), and 159 reaction energies to 0.012 eV (1%). A finer k-mesh moved such values by under 0.01 eV on average (under 1%), and by 0.17 eV at most.", "Energies are electronic ones, extrapolated to no smearing, with no zero-point, thermal or entropy terms and no spin–orbit coupling. They hold for this slab and coverage, and the slab's size wasn't varied for this case."], "doubts": ["Some of these results are doubtful; see the notes after them."], "reacting_bonds": {"site_and_mechanism": "the two groups join and leave", "bonds_to_form": ["Cl146–H145"], "bonds_to_break": ["Si12–H145"], "pairs_that_the_search_drew_together": ["Si12–Cl146"], "bonds_free_to_break_or_stay": ["Si11–Cl146"]}, "outcome": "Two saddles were found on the path. The path's largest rise is from the surface before the step to the products apart.", "values": [{"quantity": "barrier", "definition": "The energy of saddle 2 less that of the surface before the step. It's the path's largest rise from a minimum to a later saddle. The path itself starts 0.56 eV above the latter, and no barrier between those two was calculated.", "eV": {"r²SCAN+rVV10": 2.56, "HSE06-D3(BJ)": 2.46, "rev-vdW-DF2": 2.31, "RPBE": 2.3}, "agreement": "The slab's 3 methods with dispersion span 0.25 eV, or 10% of r²SCAN+rVV10's value.", "zero_point_term_to_add_eV": {"r²SCAN+rVV10": -0.05}}, {"quantity": "reverse barrier, out of an earlier well", "definition": "The energy of saddle 1 less that of intermediate 1. It's the largest such rise on the way back from the path's end. Intermediate 1 comes before the step's own change is complete, and from the path's end back to it the largest rise is only 0.07 eV in r²SCAN+rVV10.", "eV": {"r²SCAN+rVV10": 0.92, "HSE06-D3(BJ)": 0.92, "rev-vdW-DF2": 0.6, "RPBE": 0.72}, "agreement": "The slab's 3 methods with dispersion span 0.32 eV, or 35% of r²SCAN+rVV10's value.", "zero_point_term_to_add_eV": {"r²SCAN+rVV10": -0.02}}, {"quantity": "largest rise", "definition": "Each method's own largest rise from one state to a later one, between the reactants and the products, among the states that it calculated. In r²SCAN+rVV10 it's from the surface before the step to the products apart.", "eV": {"r²SCAN+rVV10": 2.88, "HSE06-D3(BJ)": 2.8, "rev-vdW-DF2": 2.6, "RPBE": 2.3}, "agreement": "The slab's 3 methods with dispersion span 0.28 eV, or 10% of r²SCAN+rVV10's value.", "zero_point_term_to_add_eV": {"r²SCAN+rVV10": -0.08}}, {"quantity": "reaction energy", "definition": "The energy of the products apart less that of the surface before the step. It's negative where the step releases energy. The surface after is the lowest of 3 relaxed forms.", "eV": {"r²SCAN+rVV10": 2.88, "HSE06-D3(BJ)": 2.8, "rev-vdW-DF2": 2.6, "RPBE": 2.27}, "agreement": "The slab's 3 methods with dispersion agree on the sign, and span 0.28 eV, or 10% of r²SCAN+rVV10's value. RPBE, without dispersion, has the same sign as r²SCAN+rVV10.", "zero_point_term_to_add_eV": {"r²SCAN+rVV10": -0.08}}, {"quantity": "reaction energy before anything leaves", "definition": "The energy of the path's end less that of the surface before the step.", "eV": {"r²SCAN+rVV10": 2.49, "HSE06-D3(BJ)": 2.38, "rev-vdW-DF2": 2.22, "RPBE": 2.24}, "agreement": "The slab's 3 methods with dispersion agree on the sign, and span 0.27 eV, or 11% of r²SCAN+rVV10's value. RPBE, without dispersion, has the same sign as r²SCAN+rVV10.", "zero_point_term_to_add_eV": {"r²SCAN+rVV10": -0.05}}, {"quantity": "desorption energy of what leaves", "definition": "The energy of the products apart less that of the path's end. It includes the surface's relaxation afterwards, and no barrier to it was searched for.", "eV": {"r²SCAN+rVV10": 0.39, "HSE06-D3(BJ)": 0.42, "rev-vdW-DF2": 0.39, "RPBE": 0.04}, "agreement": "The slab's 3 methods with dispersion agree on the sign, and span 0.03 eV, or 8% of r²SCAN+rVV10's value. RPBE, without dispersion, has the same sign as r²SCAN+rVV10.", "zero_point_term_to_add_eV": {"r²SCAN+rVV10": -0.03}}], "rate_constants": {"about": "log₁₀ of rates in s⁻¹ over one saddle at one site, by harmonic transition-state theory. Each takes its method's energies, and r²SCAN+rVV10's quantum vibrations of the atoms that the zero-point terms cover, with those under 50 cm⁻¹ raised to that. The spread is that of the methods with dispersion. It isn't the whole error, since tunnelling, other paths, anharmonic motion and the other atoms' entropy are left out. None is given where a barrier is too low for the theory, or from a molecule that the method binds by under 3kT. They haven't been checked against measurements, and aren't rates of growth or etching.", "tables": [{"of": "From the surface before the step over saddle 2. The products lie above this saddle, so the whole step can be far slower.", "rates": [{"celsius": 400, "log10_per_second": {"r²SCAN+rVV10": -4.6, "HSE06-D3(BJ)": -3.9, "rev-vdW-DF2": -2.8, "RPBE": -2.6}, "spread_in_decades": 1.8}, {"celsius": 600, "log10_per_second": {"r²SCAN+rVV10": -0.2, "HSE06-D3(BJ)": 0.4, "rev-vdW-DF2": 1.2, "RPBE": 1.3}, "spread_in_decades": 1.4}, {"celsius": 800, "log10_per_second": {"r²SCAN+rVV10": 2.6, "HSE06-D3(BJ)": 3.0, "rev-vdW-DF2": 3.7, "RPBE": 3.8}, "spread_in_decades": 1.1}, {"celsius": 1000, "log10_per_second": {"r²SCAN+rVV10": 4.5, "HSE06-D3(BJ)": 4.9, "rev-vdW-DF2": 5.5, "RPBE": 5.5}, "spread_in_decades": 1.0}]}, {"of": "Backwards from intermediate 1 over saddle 1. ", "rates": [{"celsius": 400, "log10_per_second": {"r²SCAN+rVV10": 5.8, "HSE06-D3(BJ)": 5.8, "rev-vdW-DF2": 8.2, "RPBE": 7.3}, "spread_in_decades": 2.4}, {"celsius": 600, "log10_per_second": {"r²SCAN+rVV10": 7.3, "HSE06-D3(BJ)": 7.3, "rev-vdW-DF2": 9.2, "RPBE": 8.5}, "spread_in_decades": 1.9}, {"celsius": 800, "log10_per_second": {"r²SCAN+rVV10": 8.3, "HSE06-D3(BJ)": 8.3, "rev-vdW-DF2": 9.8, "RPBE": 9.3}, "spread_in_decades": 1.5}, {"celsius": 1000, "log10_per_second": {"r²SCAN+rVV10": 9.0, "HSE06-D3(BJ)": 9.0, "rev-vdW-DF2": 10.3, "RPBE": 9.8}, "spread_in_decades": 1.3}]}]}, "notes": ["HSE06-D3(BJ)'s values are less sure, since the program warned of the surface before the step, saddle 1, intermediate 1, saddle 2, the path's end and the surface after the step (dispersion reference change)."], "states": {"about": "All of these are r²SCAN+rVV10's, unless a key names another method. An atom's number is its place in the cell, and a bonded neighbour is any atom within about 1.3 times the sum of the covalent radii, which at a saddle can be a mere contact. Energies count from the surface before the step, with any arriving gas far away. An imaginary wavenumber is from DFT's curvature along a direction that the optimiser's model gave, so its size is a lower limit. Stiff vibrations are the harmonic ones above 1300 cm⁻¹, of the atoms around the reacting bonds alone. Bader's charges are left out where their basins were doubtful, and on a slab with covalent bonds between like atoms, where their signs can mislead. Löwdin's are on another scale, and are too positive by the electrons that their orbitals miss, as their mean shows. Atoms' moments are Hirshfeld's. A slab's gap and edges are those of the whole thin slab at its k-points, surface states and underside included, so they aren't the material's own. Those points omit Γ, so they can overstate even the slab's gap, and serve only to compare states. Where a molecule has no bound empty level, its LUMO is a state of its box. The dipole is the whole cell's, and is positive where its positive end is on top.", "in_order": [{"state": "the surface before the step", "is": "a minimum", "energy_eV": 0.0, "lengths_Å": {"Cl146–H145": 3.7, "Si12–H145": 1.49, "Si12–Cl146": 3.66, "Si11–Cl146": 2.08}, "stiff_vibrations_per_cm": [2173], "bonded_neighbours_Å": {"Si11": "Cl146 2.08, Si27 2.36, Si12 2.41, Ge23 2.40", "Si12": "H145 1.49, Si28 2.36, Si24 2.37, Si11 2.41", "H145": "Si12 1.49", "Cl146": "Si11 2.08"}, "loewdin_charges_e": {"Si11": 0.39, "Si12": 0.16, "H145": -0.03, "Cl146": -0.23, "mean of all atoms": 0.04}, "gap_eV": {"r²SCAN+rVV10": 0.64, "HSE06-D3(BJ)": 1.01}, "band_edges_from_the_vacuum_eV": {"r²SCAN+rVV10": {"highest_filled": -5.36, "lowest_empty": -4.72}, "HSE06-D3(BJ)": {"highest_filled": -5.52, "lowest_empty": -4.51}}, "dipole_e_Å": -0.35}, {"state": "the path's start", "is": "a minimum", "energy_eV": 0.56, "lengths_Å": {"Cl146–H145": 5.27, "Si12–H145": 1.49, "Si12–Cl146": 5.14, "Si11–Cl146": 4.19}, "other_bonds_since_the_reactants": "Si15–Cl146 formed"}, {"state": "saddle 1", "is": "a saddle", "energy_eV": 1.05, "lengths_Å": {"Cl146–H145": 4.34, "Si12–H145": 1.49, "Si12–Cl146": 4.37, "Si11–Cl146": 4.24}, "angles_deg": {"Si12–H145–Cl146": 81, "Si11–Cl146–H145": 45}, "imaginary_wavenumber_per_cm": 72, "stiff_vibrations_per_cm": [2150], "bonded_neighbours_Å": {"Si11": "Si27 2.37, Si12 2.43, Ge23 2.44", "Si12": "H145 1.49, Si28 2.37, Si24 2.38, Si11 2.43", "H145": "Si12 1.49", "Cl146": "Si15 2.30, Si16 2.43"}, "loewdin_charges_e": {"Si11": -0.14, "Si12": 0.17, "H145": -0.05, "Cl146": -0.14, "mean of all atoms": 0.04}, "gap_eV": {"r²SCAN+rVV10": 0.43, "HSE06-D3(BJ)": 0.79}, "dipole_e_Å": -0.29, "other_bonds_since_the_reactants": "Si15–Cl146 and Si16–Cl146 formed"}, {"state": "intermediate 1", "is": "a minimum", "energy_eV": 0.13, "lengths_Å": {"Cl146–H145": 3.9, "Si12–H145": 1.49, "Si12–Cl146": 4.36, "Si11–Cl146": 5.32}, "stiff_vibrations_per_cm": [2171], "bonded_neighbours_Å": {"Si11": "Si27 2.34, Si12 2.39, Ge23 2.39", "Si12": "H145 1.49, Si28 2.37, Si24 2.37, Si11 2.39", "H145": "Si12 1.49", "Cl146": "Si16 2.08"}, "loewdin_charges_e": {"Si11": 0.06, "Si12": 0.17, "H145": -0.03, "Cl146": -0.23, "mean of all atoms": 0.04}, "moments_muB": {"cell": 0.0, "Si15": 0.56, "Si11": -0.56}, "gap_eV": {"r²SCAN+rVV10": 0.59, "HSE06-D3(BJ)": 0.95}, "dipole_e_Å": -0.31, "other_bonds_since_the_reactants": "Si16–Cl146 formed"}, {"state": "saddle 2", "is": "a saddle", "energy_eV": 2.56, "lengths_Å": {"Cl146–H145": 1.29, "Si12–H145": 3.66, "Si12–Cl146": 4.32, "Si11–Cl146": 5.51}, "angles_deg": {"Si12–H145–Cl146": 113, "Si11–Cl146–H145": 75}, "imaginary_wavenumber_per_cm": 222, "stiff_vibrations_per_cm": [2867], "bonded_neighbours_Å": {"Si11": "Si27 2.33, Si12 2.33, Ge23 2.37", "Si12": "Si11 2.33, Si28 2.39, Si24 2.39", "H145": "Cl146 1.29", "Cl146": "H145 1.29, Si16 2.72"}, "loewdin_charges_e": {"Si11": 0.25, "Si12": -0.17, "H145": 0.29, "Cl146": -0.02, "mean of all atoms": 0.04}, "gap_eV": {"r²SCAN+rVV10": 0.62, "HSE06-D3(BJ)": 1.0}, "dipole_e_Å": -0.11, "other_bonds_since_the_reactants": "Si16–Cl146 formed"}, {"state": "the path's end", "is": "a minimum", "energy_eV": 2.49, "lengths_Å": {"Cl146–H145": 1.32, "Si12–H145": 4.74, "Si12–Cl146": 4.41, "Si11–Cl146": 5.72}, "stiff_vibrations_per_cm": [2412], "bonded_neighbours_Å": {"Si11": "Si12 2.32, Si27 2.33, Ge23 2.37", "Si12": "Si11 2.32, Si28 2.38, Si24 2.38", "H145": "Cl146 1.32", "Cl146": "H145 1.32"}, "loewdin_charges_e": {"Si11": 0.24, "Si12": -0.14, "H145": 0.25, "Cl146": -0.05, "mean of all atoms": 0.04}, "gap_eV": {"r²SCAN+rVV10": 0.59, "HSE06-D3(BJ)": 0.97}, "dipole_e_Å": -0.21}, {"state": "the surface after the step", "is": "a minimum", "bonded_neighbours_Å": {"Si11": "Si12 2.33, Si27 2.33, Ge23 2.37", "Si12": "Si11 2.33, Si28 2.38, Si24 2.39"}, "loewdin_charges_e": {"Si11": 0.25, "Si12": -0.13, "mean of all atoms": 0.04}, "gap_eV": {"r²SCAN+rVV10": 0.59, "HSE06-D3(BJ)": 0.97}, "band_edges_from_the_vacuum_eV": {"r²SCAN+rVV10": {"highest_filled": -5.3, "lowest_empty": -4.71}, "HSE06-D3(BJ)": {"highest_filled": -5.46, "lowest_empty": -4.49}}, "dipole_e_Å": -0.29}, {"state": "the leaving gas", "is": "a molecule of HCl", "lengths_Å": {"Cl146–H145": 1.28}, "stiff_vibrations_per_cm": [2972], "bonded_neighbours_Å": {"H145": "Cl146 1.28", "Cl146": "H145 1.28"}, "loewdin_charges_e": {"H145": 0.28, "Cl146": -0.19, "mean of all atoms": 0.05}, "homo_lumo_gap_eV": {"r²SCAN+rVV10": 7.77, "HSE06-D3(BJ)": 8.29}}]}, "structures": {"about": "Positions in Å of the reacting groups and the atoms that hold them, with the vacuum along +z. The slab is periodic in its plane, so two bonded atoms may be printed a cell apart. The minima and saddles are r²SCAN+rVV10's.", "the path's start": "Si11 8.37 7.82 15.44; Si12 10.77 7.79 15.11; Si15 8.45 11.62 14.98; Si16 10.82 11.66 14.61; Ge23 7.91 5.92 13.99; Si24 11.52 5.89 13.89; Si27 7.91 9.58 13.91; Si28 11.57 9.63 13.81; H145 11.54 7.84 16.39; Cl146 8.01 11.70 17.01", "saddle 1": "Si11 8.39 7.79 15.49; Si12 10.79 7.75 15.15; Si15 8.59 11.60 14.67; Si16 10.87 11.65 14.63; Ge23 7.92 5.92 13.99; Si24 11.52 5.87 13.89; Si27 7.92 9.49 13.91; Si28 11.57 9.57 13.84; H145 11.55 7.77 16.44; Cl146 9.63 11.65 16.72", "saddle 2": "Si11 8.82 7.82 14.64; Si12 11.05 7.79 15.31; Si15 8.41 11.67 15.39; Si16 10.70 11.63 14.74; Ge23 7.88 5.74 13.98; Si24 11.55 5.91 13.91; Si27 7.94 9.85 13.91; Si28 11.53 9.61 13.85; H145 12.75 10.65 16.82; Cl146 11.94 11.59 17.15", "the path's end": "Si11 8.82 7.81 14.64; Si12 11.05 7.78 15.30; Si15 8.47 11.67 15.43; Si16 10.77 11.63 14.74; Ge23 7.88 5.74 13.98; Si24 11.55 5.91 13.91; Si27 7.96 9.86 13.93; Si28 11.54 9.60 13.85; H145 13.57 11.64 16.41; Cl146 12.37 11.65 16.96"}, "notes_on_the_results": {"doubts": ["As relaxed, the path's start differs from the surface as it was built and described: it has gained 1 Si–Cl bond and has lost 1 Si–Cl bond.", "The path's start lies 0.56 eV above the surface before the step. No path up to it was converged, so a higher saddle may lie there.", "At saddle 2 none of the step's own bonds is clearly forming or breaking: each is either well beyond a bond's length or little changed by the unstable mode, in which H145 moves most. So it's either a very loose saddle or that of another motion on the way, such as a group's turning. Values that rest on it are this path's, and a better path may lie lower."]}, "run_times": ["relaxations with the learned potential PET-MAD and D3(BJ) (146 atoms): 82 s on 8 vCPUs (AMD EPYC).", "r²SCAN+rVV10 relaxation in our DFT code, with the learned potential PET-MAD choosing the steps, 7 runs (144 to 146 atoms): 73 to 234 s each on 16 vCPUs (AMD EPYC, Intel Xeon).", "r²SCAN+rVV10 single point in our DFT code, with a search for lower electronic states, 13 runs (144 to 146 atoms): 193 to 590 s each on 16 vCPUs (AMD EPYC, Intel Xeon).", "search for the step's paths with the learned potential PET-MAD and D3(BJ) (146 atoms): 3,420 s on 16 vCPUs (AMD EPYC).", "r²SCAN+rVV10 search for saddles and their ends in our DFT code, with the learned potential PET-MAD choosing the steps (146 atoms): 16,399 s on 16 vCPUs (AMD EPYC).", "r²SCAN+rVV10 relaxation of a molecule in our DFT code, with the learned potential PET-MAD choosing the steps (2 atoms): 31 s on 8 vCPUs (AMD EPYC).", "r²SCAN+rVV10 single point of a molecule in our DFT code, with a search for lower electronic states (2 atoms): 21 s on 8 vCPUs (AMD EPYC).", "rev-vdW-DF2 single point of a molecule in our DFT code, with a search for lower electronic states (2 atoms): 22 s on 8 vCPUs (AMD EPYC).", "RPBE single point of a molecule in our DFT code, with a search for lower electronic states (2 atoms): 12 s on 8 vCPUs (AMD EPYC).", "HSE06-D3(BJ) single point of a molecule in our DFT code, with a search for lower electronic states (2 atoms): 21 s on 8 vCPUs (AMD EPYC).", "rev-vdW-DF2 single point in our DFT code, with a search for lower electronic states, 2 runs (146 atoms): 96 to 135 s each on 16 vCPUs (AMD EPYC).", "RPBE single point in our DFT code, with a search for lower electronic states, 2 runs (146 atoms): 97 to 212 s each on 16 vCPUs (AMD EPYC).", "HSE06-D3(BJ) single point in our DFT code, with a search for lower electronic states, 2 runs (146 atoms): 24 to 27 s each on one H200.", "rev-vdW-DF2 single points on 4 structures in our DFT code, with a search for lower electronic states (146 atoms): 704 s on 16 vCPUs (AMD EPYC).", "RPBE single points on 4 structures in our DFT code, with a search for lower electronic states (146 atoms): 368 s on 16 vCPUs (AMD EPYC).", "HSE06-D3(BJ) single points on 4 structures in our DFT code, with a search for lower electronic states (146 atoms): 97 s on one H200.", "r²SCAN+rVV10 force constants by finite differences in our DFT code, 6 runs (144 to 146 atoms): 822 to 1,823 s each on 16 vCPUs (AMD EPYC, Intel Xeon).", "r²SCAN+rVV10 force constants by finite differences in our DFT code (2 atoms): 42 s on 8 vCPUs (AMD EPYC)."]}